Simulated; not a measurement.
{"formula": "Ti8VSb2", "space_group": "Immm", "property": "electric field gradients and quadrupole couplings", "method": {"name": "r²SCAN", "program": "dft", "known_error": "In our tests on 74 crystals, none a known magnet or with a U, 83 quadrupole couplings lay typically 10% from the measured ones, but small ones can be far off, and in four salts with nearly degenerate d orbitals Fe's Mössbauer splittings were mostly 1.6 to 3 times too large."}, "notes": ["The gradients are for atoms at rest. Vzz is the tensor's principal value of largest size. A coupling is the size of eQVzz/h, for the isotope's tabulated quadrupole moment Q (Stone, IAEA, INDC(NDS)-0833, 2021). A site's number counts its element's sites in the structure's order.", "Spin–orbit coupling is left out, which can move the gradients at and beside Sb. In our tests it moved some heavy elements' by next to nothing, and Bi's in Bi₂Se₃ by over half.", "The gradients are those of the magnetic state, whose order, uneven filling of the orbitals or slight distortion can give a site a gradient or an asymmetry that the structure's symmetry forbids. Where it makes a site's atoms differ, the largest is given. An NQR line leaves out the hyperfine field of that order, which would split it.", "The remaining notes are on the crystal's structure and ground state.", "r²SCAN can give a metal moments that are too large, or that the real one lacks, and can choose the wrong order."], "caution": "Some of these results are doubtful; see the notes after them.", "values": {"sites": {"Ti1": {"Vzz_1e21_V_per_m2": 2.43, "asymmetry": 0.98, "isotope": "49Ti", "quadrupole_coupling_size_MHz": 14.5, "highest_NQR_line_MHz": 2.78}, "Ti2": {"Vzz_1e21_V_per_m2": 2.96, "asymmetry": 0.21, "isotope": "49Ti", "quadrupole_coupling_size_MHz": 17.7, "highest_NQR_line_MHz": 3.77}, "Ti3": {"Vzz_1e21_V_per_m2": 4.67, "asymmetry": 0.07, "isotope": "49Ti", "quadrupole_coupling_size_MHz": 27.9, "highest_NQR_line_MHz": 5.98}, "V": {"Vzz_1e21_V_per_m2": 4.48, "asymmetry": 0.97, "isotope": "51V", "quadrupole_coupling_size_MHz": 5.63, "highest_NQR_line_MHz": 1.08}, "Sb": {"Vzz_1e21_V_per_m2": 5.16, "asymmetry": 0.68, "Vzz_axis": "along b (towards a neighbouring Ti)", "isotope": "121Sb", "quadrupole_coupling_size_MHz": 67.8, "highest_NQR_line_MHz": 18.9}}}, "structure": {"cell": {"a": 4.709, "b": 6.238, "c": 13.158}, "sites": [["Ti", "4g", 0, 0.2564, 0], ["Ti", "4i", 0, 0, 0.1679], ["Ti", "8l", 0, 0.2316, 0.3678], ["V", "2b", 0, 0.5, 0.5], ["Sb", "4j", 0.5, 0, 0.3123]], "relaxed_in": "r²SCAN", "starting_structure": "a calculated one from the Alexandria database"}, "ground_state": {"method": "r²SCAN", "program": "dft", "energy_above_hull_meV_per_atom": 79, "magnetic_order": "antiferromagnetic"}, "notes_on_the_results": {"notes": ["By Löwdin's projections, Sb's p orbital along the axis of Vzz holds 1.29 electrons, and the two across it 1.33 each on average. These counts move charge from anions to cations, so they compare only between sites with like neighbours, and to about 0.03 electron. In our tests an imbalance of under 0.2 electron followed the gradient poorly.", "At Ti1, Ti2, Ti3 and V, a coarser mesh of k-points may change the gradient by up to a quarter, or by 0.04 × 10²¹ V/m² where it is small.", "Where the asymmetry is near 1, Vzz's sign and axis say little."]}, "run_times": {"this_property": ["r²SCAN single point with electric field gradients, 2 runs (22 atoms, spin-polarised): 85 s (504 k-points) and 1.8 min (240 k-points) on 16 vCPUs.", "r²SCAN single point (22 atoms, 240 k-points, spin-polarised): 1.8 min on 16 vCPUs (Intel Xeon).", "Together these used 80 vCPU-minutes."]}}